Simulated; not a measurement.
{"formula": "DyAgGe", "space_group": "P-62m", "property": "optical response and colour of a metal", "method": {"name": "r²SCAN", "program": "our DFT code", "known_error": "In our tests on 21 metals, its reflectance near 633 nm missed the measured one by 4 percentage points in the median, but by 19 to 28 in copper, TiN and AuAl₂, and in an earlier test by 38 in VN."}, "notes": ["The spectrum is that of independent particles, without local fields or spin–orbit coupling. The free electrons' damping isn't calculated, but taken as 0.1 eV. The transitions between bands are smeared by 0.1 eV, and their lifetimes, which would smooth peaks and dips, are left out.", "A reflectance is a flat surface's at normal incidence, and the colour is that of its mirror reflection in daylight. They and ε are means over polarisations. The film is free-standing and has that mean ε, and the sunlight is AM1.5G. The sphere is far smaller than the wavelength, and a value for a range is a mean over photon energy. The dip is the lowest clear local minimum from 390 to 750 nm, and its place is only rough.", "r²SCAN puts the filled d bands of Ag too high, so any transitions from them begin too low, in a true metal by some tenths of an eV. The 4f electrons of Dy are held in the core, so every transition from or to them is missing.", "The remaining notes are on the crystal's structure and ground state.", "Dy is calculated as trivalent, with its 4f electrons held in the core, so their moment and levels are left out. Its PAW file is pslibrary's, regenerated with an added f projector that was set by agreement with VASP."], "caution": "Some of these results are doubtful; see the notes after them.", "structure": {"cell": {"a": 7.124, "c": 4.192}, "sites": [["Dy", "3f", 0.415, 0, 0], ["Ag", "3g", 0.7486, 0, 0.5], ["Ge", "1a", 0, 0, 0], ["Ge", "2d", "1/3", "2/3", 0.5]], "relaxed_in": "r²SCAN", "starting_structure": "a measured one from the Crystallography Open Database"}, "values": {"unscreened_plasma_energy_of_free_electrons_eV": null, "polarisation_of_plasmon_and_onset": "none, as they are those of the mean ε", "lowest_plasmon_eV": null, "interband_onset_eV": null, "reflectance_percent": {"450 nm": 47, "550 nm": 46, "633 nm": 47, "650 nm": 48}, "permittivity_at_633_nm": {"ε1": 8.7, "ε2": 18}, "dip_in_reflectance": {"wavelength_nm": 570, "reflectance_percent": 46}, "interband_ε2": {"0.5 eV": 15, "0.75 eV": 13, "1 eV": 20, "1.25 eV": 23, "1.5 eV": 22, "2 eV": 18, "3 eV": 22, "5 eV": 7.5}, "colour_CIELAB": {"L*": 74, "a*": 0, "b*": -1, "C*": 1}, "sunlight_absorbed_by_an_opaque_piece_percent": 51, "daylight_through_a_10_nm_film_percent": 24, "width_of_hyperbolic_range_eV": 0.0, "absorption_of_a_small_sphere_in_water_um2_per_um3": {"400 to 700 nm": 11, "700 to 1350 nm": 3.8}, "mean_interband_ε2_from_800_to_2500_nm": 18}, "ground_state": {"method": "r²SCAN", "program": "our DFT code", "energy_above_hull_meV_per_atom": 0, "magnetic_order_without_4f_moments": "none"}, "notes_on_the_results": {"notes": ["In this method it is a semimetal, whose few free carriers depend on how the Fermi level is smeared. Their plasma energy comes out about 1.4 eV (0.9 across c and 2.0 along c), which is too rough to count as a value, and the plasmon gets none either.", "Up to 8 eV, the mean ε₂ of the transitions between bands has local peaks of 23 at 1.3 eV and 22 at 3.0 eV. It is already over 1 at 0.3 eV, the lowest energy that is looked at, so no onset is given.", "At 633 nm, depending on the polarisation, it reflects 49% across c and 44% along c, a contrast of 5 points.", "The absorption of a small sphere of it in water has no strong, clear peak between 0.5 and 5 eV, but rises to 70 μm² per μm³ by 5 eV. The sphere's plasmon needs ε₁ near −3.5 and a small ε₂.", "From 3.02 eV to 3.75 eV, ε₁ is negative for one polarisation and positive for another, and that is the widest of several such stretches. But to count as hyperbolic it has to be larger in size than ε₂ in both, and no such range is 0.05 eV wide. Within that stretch it comes nearest at 3.09 eV, where ε is −2.7 + 22i across c and 1.9 + 16i along c.", "The remaining notes are on the crystal's structure and ground state.", "Learned potentials relaxed some other structures of this formula and put them higher, and DFT didn't calculate them, so one may still be lower."]}, "run_times": {"this_property": ["Our DFT code, r²SCAN single point with independent-particle optics (9 atoms, 396 k-points, 68 empty bands): 54 min on 4 vCPUs (AMD EPYC)."]}}